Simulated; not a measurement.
{"formula": "Cu3SbS3", "space_group": "P2_12_12_1", "property": "elastic stiffness", "method": {"name": "r²SCAN, from the stresses under strains of about 1% with the atoms relaxed, at 0 K", "program": "dft", "known_error": "In our tests of r²SCAN on semiconductors and insulators without moments, the bulk modulus was typically 6% from the measured one (167 crystals), and the shear modulus 4%, mostly too high (57)."}, "notes": ["The constants are the independent ones, in Voigt's notation, with x along a and y in the plane of a and b.", "The first three moduli are a polycrystal's, as Hill's means of Reuss's and Voigt's bounds, and they give the sound speeds and the Debye temperature. The hydrostatic bulk modulus is a single crystal's, in the limit of zero pressure. The minimum conductivity is Cahill's estimate of what vibrations alone would carry in the same solid fully disordered, at high temperature, and isn't the crystal's.", "An elastically stable crystal can still have unstable vibrations.", "The values leave out spin–orbit coupling.", "The remaining notes are on the crystal's structure and ground state.", "r²SCAN puts Cu's and Ag's filled d levels too high, so such a compound's gap is typically 0.6 to 1.1 eV too narrow, and can close."], "values": {"bulk_modulus_GPa": 46.0, "shear_modulus_GPa": 17.0, "young_modulus_GPa": 45.5, "poisson_ratio": 0.34, "elastically_stable": true, "elastic_constants_GPa": {"C11": 56.4, "C12": 35.1, "C13": 38.3, "C22": 49.1, "C23": 44.0, "C33": 96.1, "C44": 25.0, "C55": 26.7, "C66": 14.2}, "density_g_per_cm3": 5.06, "hydrostatic_bulk_modulus_GPa": 43.5, "bulk_modulus_bounds_GPa": [43.5, 48.5], "shear_modulus_bounds_GPa": [15.3, 18.8], "universal_anisotropy_index": 1.3, "bulk_over_shear_modulus": 2.7, "young_moduli_along_x_y_z_GPa": [30.5, 21.5, 55.2], "linear_compressibilities_along_x_y_z_per_TPa": [8.94, 13.3, 0.75], "longitudinal_sound_speed_km_per_s": 3.68, "transverse_sound_speed_km_per_s": 1.83, "mean_sound_speed_km_per_s": 2.06, "debye_temperature_K": 229, "minimum_lattice_thermal_conductivity_W_per_m_K": 0.57}, "measured": ["Measured on Cu3SbS3 (skinnerite, monoclinic, P21/c): density 5.07 g/cm³ (single crystal)."], "structure": {"cell": {"a": 6.503, "b": 8.031, "c": 10.268}, "sites": [["Cu", "4a", 0.0141, 0.0757, 0.0368], ["Cu", "4a", 0.0578, 0.6692, 0.0935], ["Cu", "4a", 0.1315, 0.8685, 0.4141], ["Sb", "4a", 0.1142, 0.7267, 0.7636], ["S", "4a", 0.1, 0.3164, 0.9263], ["S", "4a", 0.0988, 0.3379, 0.5553], ["S", "4a", 0.123, 0.0498, 0.2472]], "relaxed_in": "r²SCAN", "starting_structure": "a calculated one from the Materials Project"}, "ground_state": {"method": "r²SCAN", "program": "dft", "energy_above_hull_meV_per_atom": 39, "magnetic_order": "none"}, "run_times": {"this_property": ["r²SCAN relaxation in a fixed cell for the elastic constants, 6 runs (28 atoms, 36 k-points): from 1.8 min (4 steps) to 11 min (5 steps) on 4 vCPUs, summing to 30 min.", "r²SCAN relaxation in a fixed cell for the elastic constants (28 atoms, 36 k-points, 6 steps): 5 s on one H100 GPU.", "Together these used 2.0 vCPU-hours and 5 s of an H100."]}}